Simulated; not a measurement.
{"formula": "BaAuS6", "space_group": "P-1", "property": "electric field gradients and quadrupole couplings", "method": {"name": "r²SCAN+rVV10", "program": "dft", "known_error": "These runs use the DFT code's usual PAW data, as the ground state did."}, "notes": ["The gradients are for atoms at rest. Vzz is the tensor's principal value of largest size. A coupling is the size of eQVzz/h, for the isotope's tabulated quadrupole moment Q (Stone, IAEA, INDC(NDS)-0833, 2021). A site's number counts its element's sites in the structure's order.", "Spin–orbit coupling is left out, which can move the gradients at and beside Au. In our tests it moved some heavy elements' by next to nothing, and Bi's in Bi₂Se₃ by over half.", "The gradients are those of the magnetic state, whose order, uneven filling of the orbitals or slight distortion can give a site a gradient or an asymmetry that the structure's symmetry forbids. Where it makes a site's atoms differ, the largest is given. An NQR line leaves out the hyperfine field of that order, which would split it.", "The remaining notes are on the crystal's structure and ground state.", "r²SCAN+rVV10 can choose the wrong magnetic order, or give one to a crystal that really has none."], "caution": "Some of these results are doubtful; see the notes after them.", "structure": {"cell": {"a": 5.642, "b": 6.022, "c": 6.286, "alpha": 108.86, "beta": 104.1, "gamma": 92.04}, "sites": [["Ba", "1a", 0, 0, 0], ["Au", "1e", 0.5, 0.5, 0], ["S", "2i", 0.1504, 0.561, 0.1517], ["S", "2i", 0.2813, 0.1584, 0.6624], ["S", "2i", 0.4134, 0.8661, 0.7003]], "relaxed_in": "r²SCAN+rVV10", "starting_structure": "a calculated one from the Alexandria database"}, "values": {"sites": {"Ba": {"Vzz_1e21_V_per_m2": 7.18, "asymmetry": 0.38, "isotope": "137Ba", "quadrupole_coupling_size_MHz": 41.0, "highest_NQR_line_MHz": 21.0}, "Au": {"Vzz_1e21_V_per_m2": 27.9, "asymmetry": 0.37, "Vzz_axis": "at 89° to its shortest bond (to S)", "isotope": "197Au", "quadrupole_coupling_size_MHz": 369, "highest_NQR_line_MHz": 188}, "S1": {"Vzz_1e21_V_per_m2": -22.1, "asymmetry": 0.89, "isotope": "33S", "quadrupole_coupling_size_MHz": 37.2, "highest_NQR_line_MHz": 20.9}, "S2": {"Vzz_1e21_V_per_m2": 15.2, "asymmetry": 0.92, "isotope": "33S", "quadrupole_coupling_size_MHz": 25.4, "highest_NQR_line_MHz": 14.4}, "S3": {"Vzz_1e21_V_per_m2": 21.7, "asymmetry": 0.45, "isotope": "33S", "quadrupole_coupling_size_MHz": 36.5, "highest_NQR_line_MHz": 18.8}}}, "ground_state": {"method": "r²SCAN+rVV10", "program": "dft", "energy_above_hull_meV_per_atom": 97, "magnetic_order": "antiferromagnetic"}, "notes_on_the_results": {"notes": ["By Löwdin's projections in the DFT code, Au's d orbitals hold 9.43 electrons, and dxy + dx²−y² − (dxz + dyz)/2 − dz² is −0.34, with z along the axis of Vzz. These counts move charge from anions to cations, so they compare only between sites with like neighbours, and to about 0.03 electron. A positive imbalance makes Vzz more positive, but uneven p orbitals, which aren't counted, often outweigh it.", "The gradient at Au is less sure than the known error says. Those of linear gold(I) were 11 to 38% too small, and those of square-planar gold(III) up to 1.9 mm/s off, most of all where the measured one is near zero.", "Where the asymmetry is near 1, Vzz's sign and axis say little.", "The remaining notes are on the crystal's structure and ground state.", "Only some starts reach its moments, and DFT often gives such a metal moments that the real one lacks, so this one's may not be real.", "In r²SCAN+rVV10, a gap as narrow as this crystal's is often half the real one, or less."]}, "run_times": {"this_property": ["r²SCAN+rVV10 single point with electric field gradients (16 atoms, 540 k-points, spin-polarised): 79 s on 16 vCPUs (Intel Xeon).", "r²SCAN+rVV10 single point with electric field gradients on a coarser k-mesh as a check (16 atoms, 252 k-points, spin-polarised): 1.7 min on 16 vCPUs (Intel Xeon).", "r²SCAN+rVV10 single point (16 atoms, 240 k-points, spin-polarised): 73 s on 16 vCPUs (AMD EPYC).", "Together these used 68 vCPU-minutes."]}}